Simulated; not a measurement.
{"formula": "CsAg2TcCl8", "space_group": "P-1", "property": "effective masses", "method": {"name": "r²SCAN+rVV10 without spin–orbit coupling or phonons, as the bare bands' conductivity masses, averaged over each edge's carriers at 300 K", "program": "The DFT code and BoltzTraP2 26.3.1", "known_error": "Our tests don't cover masses that fail their checks, or that are from a gap under 0.1 eV."}, "notes": ["Carrier masses, by BoltzTraP2 on the DFT code's bands in r²SCAN+rVV10 without spin–orbit coupling, whose gap is 0.09 eV. They are averaged over the carriers in all of a band edge's valleys at 300 K, with one relaxation time. The figures in these notes are only a guide, and aren't given as values.", "Values are capped at 50 mₑ. A heavier mass is only rough, and the interpolation's noise can make it far too light.", "The remaining notes are on the crystal's structure and ground state.", "Without a U, the gap in r²SCAN+rVV10 of a compound with moments on an open d shell can be several times too narrow.", "r²SCAN+rVV10 can choose the wrong magnetic order, or give one to a crystal that really has none."], "caution": "Some of these results are doubtful; see the notes after them.", "structure": {"cell": {"a": 6.379, "b": 6.649, "c": 7.855, "alpha": 75.88, "beta": 85.89, "gamma": 90.63}, "sites": [["Cs", "1a", 0, 0, 0], ["Ag", "2i", 0.4408, 0.4886, 0.2111], ["Tc", "1g", 0, 0.5, 0.5], ["Cl", "2i", 0.0951, 0.5209, 0.7807], ["Cl", "2i", 0.2728, 0.7451, 0.373], ["Cl", "2i", 0.2344, 0.229, 0.4994], ["Cl", "2i", 0.4931, 0.2106, 0.0596]], "relaxed_in": "r²SCAN+rVV10", "starting_structure": "a calculated one from the Alexandria database"}, "values": {"electron_mass_mₑ": null, "hole_mass_mₑ": null}, "ground_state": {"method": "r²SCAN+rVV10", "program": "dft", "energy_above_hull_meV_per_atom": 53, "magnetic_order": "antiferromagnetic"}, "notes_on_the_results": {"notes": ["Electrons: 1.00 mₑ at 11° from [10−1], 2.99 at 2° from b and 110 at 13° from [101], with a harmonic mean of 2.23. Their density-of-states mass, with all bands and valleys, is 3.64 mₑ. At the edge's own wavevector, the next band of its spin lies 1.32 eV higher. Among the states within 0.1 eV of the edge, that vertical distance falls to about 1.20 eV.", "Holes: 0.60 mₑ at 8° from [10−1], 2.72 at 5° from b and 54 at 13° from [101], with a harmonic mean of 1.47. Their density-of-states mass, with all bands and valleys, is 2.98 mₑ. At the edge's own wavevector, the next band of its spin lies 0.36 eV lower. Among the states within 0.1 eV of the edge, that vertical distance falls to about 0.20 eV.", "The magnetic cell is twice as large as the crystal's primitive cell. That folds the bands, so the next band can be the same one, brought from another wavevector.", "With a gap under 0.1 eV the masses are unsure, since a slight error in the levels could close it, or change a light mass greatly."]}, "run_times": {"this_property": ["r²SCAN+rVV10 single point with band energies, 5 runs (24 atoms, 150 k-points, spin-polarised): from 73 s to 4.8 min (both of those: bands at 320 k-points) on 16 vCPUs, summing to 15 min.", "BoltzTraP2, band interpolation and Boltzmann transport (24 atoms, 8 bands, 575 irreducible k-points): 5 s on 4 vCPUs (AMD EPYC).", "Together these used 4.0 vCPU-hours."]}}